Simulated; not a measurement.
{"formula": "CoS", "space_group": "P6_3/mmc", "property": "band gap", "method": {"name": "HSE06, without phonons or spin–orbit coupling", "program": "dft", "known_error": "In our tests HSE06 left no gap in two magnets that are measured to have one of about 1 eV or more."}, "notes": ["The calculation keeps the crystal's symmetry, so it could miss a gap that needs orbitals or charges to order, or atoms to pair.", "The remaining notes are on the crystal's structure and ground state.", "A real form can lie above another if it is made at high pressure or temperature. DFT can also misrank two forms, as r²SCAN puts rutile above anatase, and hcp Co above bcc.", "A non-collinear magnetic order, of which none was calculated, may be lower.", "Without a U, r²SCAN can turn an insulating sulfide or selenide with moments into a metal, as r²SCAN did GaV₄S₈ in our tests, though most such metals had no gap in HSE06 either.", "r²SCAN can give a metal moments that are too large, or that the real one lacks, and can choose the wrong order."], "caution": "The crystal's structure or ground state is in some doubt; see the notes after the results.", "values": {"band_gap_eV": 0.0}, "structure": {"cell": {"a": 3.419, "c": 5.168}, "sites": [["Co", "2a", 0, 0, 0], ["S", "2c", "1/3", "2/3", 0.25]], "relaxed_in": "r²SCAN", "starting_structure": "a calculated one from the Materials Project"}, "ground_state": {"method": "r²SCAN", "program": "dft", "energy_above_hull_meV_per_atom": 139, "band_gap_eV": 0.0, "magnetic_order": "antiferromagnetic"}, "notes_on_the_results": {"notes": ["The remaining notes are on the crystal's structure and ground state.", "The crystal lies 139 meV per atom above another structure of this formula, one from our own calculations in space group F-43m.", "In its magnetic order, a distortion strains the crystal by up to 0.2% and shifts atoms by up to 0.02 Å, which is averaged out in the structure that is given."]}, "run_times": {"this_property": ["HSE06 single point with band energies, 2 runs (8 atoms, 192 k-points, bands at 11 k-points, spin-polarised): 5.3 to 6.3 min each on 16 vCPUs (AMD EPYC).", "PBEsol+U single point, 6 runs (8 atoms, 45 k-points, spin-polarised): 5 to 7 s each on 4 vCPUs (AMD EPYC), summing to 38 s.", "PBEsol+U search for the lowest filling of the orbitals (8 atoms, 45 k-points, spin-polarised, light settings): 53 s on 4 vCPUs (AMD EPYC).", "Together these used 3.2 vCPU-hours."]}}